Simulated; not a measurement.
{"material": "amorphous Ho₀.₆Hf₀.₄O₁.₇ on GaN", "family": "amorphous insulators on GaN and silicon carbide", "design": {"channel": "GaN", "host": "Ho", "guest": "Hf", "share": 0.4, "nitrogen": 0}, "what": "one cell of amorphous Ho₀.₆Hf₀.₄O₁.₇", "formula": "Hf15Ho22O63", "method": "Quenched from the melt with the learned potential PET-MAD, which also gave the vibrations, and relaxed with its cell in r²SCAN (our DFT code). The gap with vibrations is from one snapshot, so its difference from the gap at rest is noisy. A gap is at Γ. It passes over one filled level for every 20 anions, and up to as many empty ones that are spread over fewer than ten atoms. The optical permittivity is from r²SCAN in VASP.", "check_against_measurements": {"summary": "Barriers for holes were compared with 18 photoemission values from three groups, mostly of simple oxides on GaN. A change of insulator within one group's values was 0.63 eV off, against 1.03 eV for predicting no change, but among the metal oxides alone it was hardly better than predicting no change. Barriers for electrons failed the same check (1.6 eV off, no better than no change), and oxynitrides, the interface's own dipole and the other properties are unchecked.", "properties": {"barrier for holes": {"bar": "missed, with an error in a change of 0.63 eV, where 0.5 was allowed and predicting no change gives 1.03", "least_change_taken_as_resolved": "0.65 eV"}}, "failed": {"barrier for electrons": "an error in a change of 1.63 eV, against a bar of 0.50 and 1.60 for predicting no change"}}, "known_limit": "Against 12 measured cases on GaN and SiC, ten of this method's conduction edges were within about 0.8 eV, as often high as low. MgO's was about 3 eV too low, and that of an oxide of Al and Ti 1.5 eV too high. So a change in the barrier for electrons between insulators was no better than predicting none. Where our DFT code holds a lanthanide's 4f shell in the core, it uses pslibrary's PAW files with an added f projector. That projector was set by agreement with VASP, so a repeat in VASP isn't wholly independent.", "caveats": ["The learned potential treated Ho as Y. DFT has Ho with its 4f shell in the core, so the edges leave out any 4f levels.", "By our own rule, a cell is partly crystallised if its cations' strongest Bragg peak is over half a perfect crystal's. Glassy ones have 0.15 to 0.4 of it, and some lie between.", "The hybrid's gaps of these glasses can miss those of real films by about 2 eV either way. Silica's is 9.9 eV against a measured 8.9 (Afanas'ev and Stesmans, 2000), and MgO's barriers on GaN are 2.3 eV for holes and 0.1 for electrons, against a measured 1.2 and 2.8 (Supardan and colleagues, 2019)."], "quench_ps": 13.8, "partly_crystallised": true, "density_g_cm3": 8.883, "optical_permittivity_zz": 3.933, "gap_ev": {"r2scan": 4.195, "hse06": 5.206, "dielectric_dependent_pbe0": 5.987, "dielectric_dependent_pbe0_with_vibrations": 5.686}, "cations": {"Hf": {"anions_around": 6.4, "median_bond_angstrom": 2.119}, "Ho": {"anions_around": 6.818, "median_bond_angstrom": 2.31}}, "largest_force_left_ev_angstrom": 0.191, "structure_from_learned_potential": {"lattice_angstrom": [[11.315, 0.0, 0.0], [0.0, 11.315, 0.0], [0.0, 0.0, 11.315]], "sites_fractional": [["Hf", 0.8304, 0.6937, 0.5212], ["Hf", 0.4839, 0.5128, 0.2197], ["Hf", 0.896, 0.9868, 0.6431], ["Ho", 0.4848, 0.6326, 0.9388], ["Ho", 0.4759, 0.6353, 0.5074], ["O", 0.2653, 0.0137, 0.8427], ["O", 0.751, 0.3006, 0.1837], ["Hf", 0.6354, 0.2347, 0.3155], ["O", 0.2499, 0.3271, 0.0782], ["O", 0.902, 0.671, 0.905], ["O", 0.0815, 0.7312, 0.38], ["O", 0.0497, 0.3845, 0.9634], ["O", 0.1705, 0.4165, 0.6815], ["Hf", 0.6311, 0.8079, 0.7207], ["O", 0.8481, 0.0845, 0.4973], ["O", 0.3976, 0.6418, 0.3197], ["O", 0.3326, 0.7555, 0.8967], ["O", 0.5328, 0.6876, 0.1322], ["Ho", 0.772, 0.2522, 0.5869], ["O", 0.1249, 0.6232, 0.9173], ["Ho", 0.8025, 0.1217, 0.1059], ["O", 0.8425, 0.8029, 0.3794], ["Hf", 0.0676, 0.261, 0.1299], ["O", 0.071, 0.9787, 0.3706], ["Ho", 0.4069, 0.0524, 0.4503], ["O", 0.6593, 0.5151, 0.2359], ["Ho", 0.2348, 0.3619, 0.8834], ["Ho", 0.2005, 0.9948, 0.2303], ["O", 0.287, 0.1965, 0.5063], ["O", 0.5796, 0.8562, 0.3387], ["O", 0.3639, 0.5077, 0.8304], ["O", 0.6234, 0.4938, 0.8577], ["O", 0.8544, 0.4176, 0.7253], ["O", 0.1056, 0.1936, 0.8246], ["O", 0.0796, 0.8712, 0.9082], ["Ho", 0.9149, 0.2776, 0.8604], ["Ho", 0.1504, 0.8671, 0.5109], ["O", 0.7174, 0.002, 0.9776], ["O", 0.3794, 0.1032, 0.2633], ["O", 0.182, 0.1102, 0.074], ["Ho", 0.0246, 0.1564, 0.4176], ["O", 0.5099, 0.3194, 0.2218], ["O", 0.5875, 0.1267, 0.4559], ["O", 0.726, 0.8984, 0.5982], ["O", 0.7378, 0.3329, 0.4173], ["Hf", 0.9967, 0.542, 0.0385], ["Hf", 0.786, 0.5531, 0.8196], ["Ho", 0.2915, 0.3885, 0.5165], ["O", 0.7299, 0.2397, 0.9485], ["O", 0.8348, 0.1266, 0.7427], ["Ho", 0.4266, 0.8172, 0.2407], ["O", 0.3546, 0.2627, 0.7706], ["O", 0.0085, 0.4246, 0.1826], ["Hf", 0.179, 0.7701, 0.0209], ["O", 0.4747, 0.4751, 0.0529], ["O", 0.0212, 0.6048, 0.6896], ["O", 0.1672, 0.2225, 0.2817], ["O", 0.2797, 0.6074, 0.5316], ["O", 0.9499, 0.1824, 0.2382], ["Ho", 0.4995, 0.3851, 0.7385], ["Ho", 0.2306, 0.1352, 0.6837], ["Ho", 0.6981, 0.7135, 0.2562], ["O", 0.1168, 0.4453, 0.4445], ["O", 0.8328, 0.4701, 0.9796], ["O", 0.6234, 0.2472, 0.7072], ["O", 0.4751, 0.7394, 0.6757], ["Hf", 0.9733, 0.7778, 0.2438], ["Ho", 0.195, 0.5858, 0.3395], ["Ho", 0.7167, 0.9691, 0.4043], ["Ho", 0.6641, 0.3934, 0.0412], ["O", 0.323, 0.9701, 0.6108], ["O", 0.9609, 0.8145, 0.6013], ["O", 0.6693, 0.6577, 0.452], ["O", 0.9663, 0.2849, 0.5607], ["O", 0.3332, 0.4244, 0.3141], ["O", 0.8186, 0.8487, 0.1614], ["O", 0.8735, 0.887, 0.7981], ["O", 0.8843, 0.6247, 0.1919], ["O", 0.3056, 0.896, 0.3761], ["Ho", 0.7968, 0.8348, 0.9736], ["Hf", 0.0086, 0.7618, 0.7752], ["Hf", 0.3289, 0.2688, 0.2211], ["Ho", 0.8449, 0.4452, 0.2938], ["O", 0.6516, 0.7364, 0.8843], ["O", 0.1856, 0.7955, 0.706], ["O", 0.1139, 0.6519, 0.1472], ["O", 0.067, 0.8786, 0.1323], ["O", 0.968, 0.1504, 0.0034], ["O", 0.4714, 0.4541, 0.5643], ["Hf", 0.3518, 0.8831, 0.7654], ["Hf", 0.0129, 0.4514, 0.5882], ["O", 0.8955, 0.5391, 0.4724], ["Hf", 0.1099, 0.0512, 0.9329], ["O", 0.7517, 0.6668, 0.6831], ["Ho", 0.6558, 0.1022, 0.8288], ["Ho", 0.2322, 0.6068, 0.7259], ["O", 0.6915, 0.0828, 0.2528], ["O", 0.066, 0.0329, 0.6133], ["O", 0.5293, 0.9452, 0.7798], ["O", 0.2973, 0.8619, 0.112]]}, "structure_after_r2scan": {"lattice_angstrom": [[10.977, -0.329, -0.169], [-0.329, 11.164, -0.46], [-0.169, -0.46, 11.188]], "sites_fractional": [["Hf", 0.8422, 0.7021, 0.5143], ["Hf", 0.4287, 0.526, 0.1846], ["Hf", 0.9002, 0.9918, 0.6647], ["Ho", 0.4964, 0.6427, 0.9317], ["Ho", 0.5354, 0.5038, 0.4656], ["O", 0.2585, 0.0482, 0.8644], ["O", 0.7325, 0.3029, 0.2018], ["Hf", 0.5874, 0.2275, 0.2944], ["O", 0.2519, 0.407, 0.1376], ["O", 0.9328, 0.6735, 0.8925], ["O", 0.0786, 0.7501, 0.3941], ["O", 0.0524, 0.3861, 0.9893], ["O", 0.1587, 0.3575, 0.6488], ["Hf", 0.6303, 0.7721, 0.7077], ["O", 0.8482, 0.067, 0.5056], ["O", 0.3204, 0.6464, 0.2568], ["O", 0.3594, 0.7736, 0.9181], ["O", 0.5166, 0.6906, 0.1291], ["Ho", 0.726, 0.2179, 0.5751], ["O", 0.1561, 0.6067, 0.9668], ["Ho", 0.7916, 0.1196, 0.1115], ["O", 0.8446, 0.8014, 0.3676], ["Hf", 0.0648, 0.2903, 0.1543], ["O", 0.0645, 0.9806, 0.3487], ["Ho", 0.4169, 0.0864, 0.5036], ["O", 0.6079, 0.5078, 0.2209], ["Ho", 0.2468, 0.4325, 0.9313], ["Ho", 0.2205, 0.0282, 0.2475], ["O", 0.2402, 0.1665, 0.5069], ["O", 0.598, 0.8322, 0.3397], ["O", 0.3659, 0.528, 0.8077], ["O", 0.6231, 0.4776, 0.8554], ["O", 0.8757, 0.4148, 0.7384], ["O", 0.0489, 0.1543, 0.8203], ["O", 0.1523, 0.8553, 0.8886], ["Ho", 0.9052, 0.2758, 0.8773], ["Ho", 0.163, 0.8972, 0.5164], ["O", 0.7265, 0.986, 0.9638], ["O", 0.4024, 0.1525, 0.3029], ["O", 0.2055, 0.1507, 0.0799], ["Ho", 0.0271, 0.161, 0.4398], ["O", 0.5064, 0.2596, 0.1187], ["O", 0.606, 0.1154, 0.4455], ["O", 0.7458, 0.8717, 0.6155], ["O", 0.6653, 0.3516, 0.4338], ["Hf", 0.992, 0.5622, 0.0524], ["Hf", 0.7877, 0.5517, 0.8239], ["Ho", 0.2684, 0.3508, 0.4581], ["O", 0.7235, 0.2314, 0.9548], ["O", 0.8026, 0.1272, 0.7395], ["Ho", 0.4205, 0.8169, 0.2695], ["O", 0.3256, 0.2838, 0.8359], ["O", 0.9968, 0.4643, 0.2068], ["Hf", 0.2062, 0.7802, 0.0365], ["O", 0.4436, 0.4725, 0.0147], ["O", 0.0837, 0.5937, 0.6915], ["O", 0.1815, 0.2351, 0.2888], ["O", 0.2978, 0.5547, 0.4711], ["O", 0.9412, 0.2235, 0.2688], ["Ho", 0.4764, 0.3636, 0.7562], ["Ho", 0.2097, 0.1674, 0.7096], ["Ho", 0.6941, 0.6898, 0.2479], ["O", 0.0858, 0.4123, 0.4288], ["O", 0.8299, 0.4744, 0.9837], ["O", 0.5622, 0.1949, 0.6928], ["O", 0.5027, 0.6586, 0.6345], ["Hf", 0.9825, 0.8269, 0.2489], ["Ho", 0.1456, 0.5833, 0.3352], ["Ho", 0.7326, 0.9728, 0.3589], ["Ho", 0.6489, 0.3879, 0.0495], ["O", 0.3233, 0.0006, 0.6442], ["O", 0.9783, 0.8174, 0.6176], ["O", 0.6898, 0.6277, 0.4316], ["O", 0.9002, 0.2995, 0.515], ["O", 0.4184, 0.3949, 0.3144], ["O", 0.8433, 0.9357, 0.1831], ["O", 0.9444, 0.921, 0.8383], ["O", 0.862, 0.6955, 0.1314], ["O", 0.3188, 0.9342, 0.3941], ["Ho", 0.8325, 0.8397, 0.9886], ["Hf", 0.0435, 0.754, 0.7676], ["Hf", 0.3397, 0.2577, 0.1744], ["Ho", 0.8586, 0.3909, 0.3487], ["O", 0.6789, 0.7223, 0.8768], ["O", 0.2235, 0.7879, 0.6778], ["O", 0.0939, 0.698, 0.1654], ["O", 0.0756, 0.915, 0.0956], ["O", 0.9722, 0.1626, 0.0352], ["O", 0.4378, 0.3819, 0.5738], ["Hf", 0.332, 0.903, 0.7933], ["Hf", 0.0106, 0.4388, 0.5998], ["O", 0.9205, 0.5509, 0.4823], ["Hf", 0.0949, 0.0414, 0.9453], ["O", 0.7724, 0.6459, 0.6742], ["Ho", 0.6374, 0.0845, 0.8334], ["Ho", 0.294, 0.6055, 0.6564], ["O", 0.6477, 0.0764, 0.2266], ["O", 0.0619, 0.0434, 0.6014], ["O", 0.5224, 0.9061, 0.7733], ["O", 0.3168, 0.8967, 0.1389]]}, "run_times": ["r²SCAN and HSE06 on the channel's crystal in our DFT code (4 atoms): 11 s on 16 vCPUs (Intel Xeon).", "melt, quench and vibrations of the glass with PET-MAD, 6 runs (100 atoms): 1,640 to 2,567 s each on 4 vCPUs (AMD EPYC).", "r²SCAN relaxation of the glass in our DFT code, 6 runs (100 atoms): 196 to 1,130 s each on 16 vCPUs (Intel Xeon).", "levels of the glass in our DFT code, once with HSE06 and twice with dielectric-dependent PBE0, 6 runs (100 atoms): 489 to 712 s each on 16 vCPUs (AMD EPYC, Intel Xeon).", "melt and quench of the insulator on the channel with PET-MAD, 10 runs (285 atoms): 786 to 1,831 s each on 16 vCPUs (AMD EPYC, Intel Xeon).", "r²SCAN relaxation of the stack in our DFT code, 10 runs (375 atoms): 547 to 1,899 s each on 16 vCPUs (AMD EPYC, Intel Xeon)."]}